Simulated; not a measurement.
{"formula": "InGaS3", "space_group": "Cmc2_1", "property": "point defect", "of": {"defect": "N on S's site", "site": ["S", "4a", 0, 0.2797, 0.2402]}, "method": {"name": "r²SCAN+rVV10 supercell at one k-point, searched from several starting structures in PBEsol, corrected for its size, and set against HSE06's band edges", "program": "VASP 6.6.1, with our DFT code for the band edges and the permittivity, and pydefect 0.10.1 for the correction", "known_error": "Twenty-four acceptors' levels were 0.26 eV from measured ones on average, and mostly too deep, and localised holes were up to 0.8 eV too deep; formation energies were 0.5 eV off for Schottky and Frenkel pairs, nearly all in halides, and a like calculation of neutral oxygen vacancies was 0.8 eV off."}, "notes": ["Charges from +3 to −1 were calculated, in a supercell of 50 atoms whose images lie 9.7 Å apart. There, at one mean-value k-point, away from Γ, VASP relaxed 21 defect structures with PBEsol, and then, with r²SCAN+rVV10, the best at each charge that the defect held. A relaxation stops, often at its first step in the second functional, once it is predicted to gain under 4 meV more in the first or 8 meV in the second, and that gain is counted. One that runs out of steps may have up to 50 meV left. The size correction (after Kumagai and Oba) uses a static permittivity of 6.7 to 12.6 by axis. Of three sites it is on the one that is lowest at a charge of −1, by 0.33 and 0.67 eV in PBEsol. Its other charges were started only there, and on another site its levels may differ.", "N₂ is taken as no richer than at 1000 K and 1 bar, and all else is at 0 K.", "The remaining notes are on the crystal's structure and ground state.", "The gap in r²SCAN+rVV10 is typically 20 to 30% too narrow, by our tests."], "caution": "Some of these results are doubtful; see the notes after them.", "values": {"host_band_gap_eV": 2.77, "stable_charges": null, "transition_levels": [{"charges": "+2/+1", "above_valence_band_eV": null, "below_conduction_band_eV": null}, {"charges": "+1/0", "above_valence_band_eV": null, "below_conduction_band_eV": null}, {"charges": "0/-1", "above_valence_band_eV": 0.81, "below_conduction_band_eV": 1.96, "kind": "hole localised at the defect"}], "formation_energy_with_fermi_level_at_valence_band_top_eV": {"+2": 1.72, "+1": null, "0": 2.63, "-1": 3.44}, "formation_energy_with_fermi_level_in_mid_gap_eV": 2.06, "growth_for_these_energies": {"favours_the_defect": "most", "chemical_potentials_from_elements_at_0_K_eV": {"N": -1.03, "S": -1.05}, "in_equilibrium_with": ["N₂ gas at 1000 K and 1 bar", "solid GaS from the Materials Project", "solid InS from the Materials Project"]}, "unpaired_electrons": {"+2": 1, "+1": 0, "0": 1, "-1": 0}, "capture_of_a_carrier": {"charge_before": 0, "captures": "electron", "zero_phonon_line_eV": 1.96, "relaxation_energy_eV": 0.41, "mean_phonon_energy_meV": 31, "huang_rhys_factor": 13.0, "classical_barrier_to_nonradiative_capture_eV": 1.48, "emission_peak_if_radiative_eV": 1.55, "emission_width_at_300_K_eV": 0.36}}, "structure": {"cell": {"a": 3.763, "b": 19.235, "c": 6.157}, "sites": [["In", "4a", 0, 0.1667, 0], ["Ga", "4a", 0, 0.3856, 0.0555], ["S", "4a", 0, 0.0646, 0.7064], ["S", "4a", 0, 0.2797, 0.2402], ["S", "4a", 0, 0.3969, 0.6948]], "relaxed_in": "r²SCAN+rVV10", "starting_structure": "a calculated one from the Materials Project"}, "ground_state": {"method": "r²SCAN+rVV10", "program": "our DFT code", "energy_above_hull_meV_per_atom": 0, "magnetic_order": "none"}, "notes_on_the_results": {"notes": ["Aligned by the mean electrostatic potential, HSE06's valence-band top lies 0.38 eV below r²SCAN+rVV10's, and its conduction-band bottom 0.14 eV above r²SCAN+rVV10's, whose gap is 2.26 eV with the supercell's settings. Unless it is said below, a deep level stays put while those edges move, so its depth changes by that edge's shift.", "The charges' crossing (+2/−1) lies 0.58 eV above the valence-band top. At the level (0/−1) the hole is localised on a single S (one with 2 Ga neighbours). Its energy is taken from the orbital that it empties, in the distorted cell with that orbital filled, since r²SCAN would spread it out, and moves with the valence-band top from r²SCAN to HSE06.", "At a charge of −1, it has 1 Ga at 1.96 Å and 3 In at 2.15 to 2.27 Å, where S had 1 Ga at 2.33 Å and 3 In at 2.63 to 2.68 Å, and lies 0.3 Å off the site, and one In atom has moved 0.8 Å towards the defect's site. At a charge of +2, with one unpaired electron and 82% of the atoms' spin on one N and one S, it has 1 S at 1.64 Å, 1 Ga at 1.89 Å and 1 In at 2.22 Å, where S had 1 Ga at 2.33 Å and 3 In at 2.63 to 2.68 Å (of which 2 In are now 3.87 to 4.95 Å away), and lies 2.4 Å off the site. At a charge of 0 the defect has the localised hole. 70% of its orbital is on one S. The S's 2 bonds to Ga, of 2.24 Å, lengthen by 0.10 Å.", "At a charge of +1 it or the atoms near it can rearrange, but the best such structure that was found misses being stable by 0.56 eV where it comes nearest: it has 1 S at 1.79 Å, 1 Ga at 1.86 Å and 1 In at 2.13 Å, where S had 1 Ga at 2.33 Å and 3 In at 2.63 to 2.68 Å (of which 2 In are now 3.75 to 4.19 Å away), and lies 1.8 Å off the site.", "At a charge of 0 the defect can capture an electron from the conduction-band bottom, which frees 1.96 eV. The atoms then move, by 2.4 amu^½ Å in mass-weighted distance, and give 0.41 eV to phonons, so the emission peaks at 1.55 eV. Of that relaxation, 0.15 eV is the correction for the cell's size, mostly for the ions' polarisation beyond it. The motion and its forces are only those within the cell. By the forces that set off that motion, the phonons' mean energy is 31 meV, and so the Huang–Rhys factor is 13. That makes the band 0.27 eV wide at half its height in the cold, and 0.36 eV at 300 K. The two states' parabolas cross 1.5 eV up, which is the classical barrier to capture without light. Any error in HSE06's gap passes into these energies. Stiff modes rule the phonons' mean energy, so the Huang–Rhys factor is a lower bound. In our tests in GaN, this method's emission peaks were 0.15 to 0.9 eV too low.", "These further numbers aren't settled. A state at a charge of +3 isn't counted, since this method can't put a further, loosely held hole on the same footing as the trapped first one. If it is counted, then by r²SCAN+rVV10's own states, at +3, +2, +1, 0 and −1, without the trapped one, (+3/+2) lies 0.14 eV above the valence-band top.", "The closed shell at a charge of +1 came out unstable beside a stable open one, from whose structure it wasn't started. So a lower form or spin of it may have been missed, and its energy and levels aren't settled.", "These numbers aren't settled, and are only for information. The charges that came out stable are +2, 0 and −1. With the Fermi level at the valence-band top, the formation energy came out at 2.73 eV at a charge of +1. Counted from the valence-band top, the runs put the level (+2/0) at 0.46 eV.", "At a charge of +2 it has moved so far that it is really an interstitial beside a vacancy. Only the nearest neighbours are listed, so longer bonds may be left out. HSE06 often makes so wide a gap too narrow, by a few tenths of an eV or, in the widest, by over 2 eV, so levels may lie further from one edge or both than is given, and one just inside the true gap may be missed. The edges' error also passes into the formation energies of charged states, and of those with a shallow or localised carrier."]}, "run_times": {"this_property": ["Our DFT code, r²SCAN single point, 2 runs (10 atoms): 9 s (40 k-points) and 22 s (200 k-points) on 4 vCPUs (AMD EPYC).", "Our DFT code, r²SCAN single point with band energies, 3 runs (10 atoms): from 12 s (40 k-points, bands at 14 k-points) to 25 s (40 k-points, bands at 63 k-points) on 4 vCPUs (AMD EPYC), summing to 50 s.", "Our DFT code, HSE06 single point with band energies (10 atoms, 48 k-points, bands at 4 k-points): 66 s on 16 vCPUs (AMD EPYC).", "Our DFT code, r²SCAN DFPT Γ-point phonons, permittivity and Born charges with their ground state (10 atoms, 60 k-points, further k-points of its own for the field's response): 38 s on 16 vCPUs (AMD EPYC).", "pydefect, finite-size charge corrections, 29 runs: 2 to 4 s each on 4 vCPUs (AMD EPYC), summing to 67 s.", "Its runs, timed or not, include those on the perfect crystal, and any on an element, but not those behind its hull of competing phases."]}}